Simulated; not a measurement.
{"property": "migration barrier of a dopant or an impurity", "host": "GaAs", "host_structure": "zinc-blende", "guest": "O", "defect": "interstitial O", "charge": 0, "unpaired_electrons": 0, "choice_of_charge": "A rough first look in r²SCAN tried the charges +2, 0 and −2, and set aside +2, for which it had no lowest form that held its carriers. This one was taken as the lowest of the rest over part of the gap. It needn't be the stable one at a given Fermi level.", "definition": "The highest point of the lowest path that was found on which the guest can travel without end in at least one direction, counted from the defect's lowest form (a form is a relaxed local minimum), at a fixed charge and spin. As for diffusion in equilibrium, the path needn't pass through that form, though a guest that starts there has to get out of it first. The guest may take a host atom's site while that atom stays beside it (within 3.3 Å for the lowest form, unless the path has a lower one, and about 4.7 Å on the way, or 0.3 Å more in the larger cell). It leaves out the energy to form the defect, and any trapping at others.", "method": "Plane-wave PAW DFT in our DFT code, on the host's r²SCAN lattice, with the supercell fixed and all atoms free. Forms were relaxed from many starts and joined by climbing-image elastic bands, in r²SCAN at 420 eV, in 64 sites with 2×2×2 k-points. The search then went on from its low forms and hops in 216 sites with one mean-value k-point. In all it took 65 relaxations and 49 bands in r²SCAN. r²SCAN's barrier is from single points on the deciding structures, at 520 eV with 2×2×2 k-points. HSE06's adds to each of those the change from r²SCAN to HSE06 in the 64-site cell, where both relaxed the forms and the bands. HSE06 had no search of its own. The barrier has no spin polarisation. Single points at 420 eV, with the searches' k-points, then tested the lowest form and the highest saddle against r²SCAN's triplet and, if that lay under 2.5 eV above, against a start with opposite spins. Warnings about magnetism can come from those. There is no zero-point, thermal, spin–orbit or added dispersion term.", "known_errors": "Against measured barriers of interstitials, r²SCAN missed 13 in covalent semiconductors, mostly silicon, by 0.11 eV on average (at worst 0.75 too low); 5 of H, Li and He in TiO₂, SnO₂ and In₂O₃ by 0.42 eV on average (at worst 1.15 too low); and 10 loosely measured ones, most in nitrides, by 0.43 eV on average (at worst 1.15 too low). HSE06 did about as well. None was of a halogen or in HfO₂, ZrO₂ or Al₂O₃, and a measured barrier can include trapping or be along a harder direction. The search can miss a lower form or path. A second one, with other random starts and twice the effort, moved 3 of 97 barriers by over 0.1 eV. VASP, on the same structures, came within 0.02 eV of 18 r²SCAN barriers of closed-shell defects in hosts with a gap, on average, and 0.11 at worst.", "migration_barrier_eV": {"r2SCAN": 1.64, "HSE06": 1.79}, "r2SCAN_barrier_is_for_travel": "in all three dimensions", "directions": {"about": "These are r²SCAN's as relaxed, and those by extent count from form A. Directions and planes are in the conventional cell, and stand for their equivalents, which together may span more dimensions than one path does. All but the lowest had a lighter search, and so are upper bounds.", "r2SCAN_barriers_by_extent_of_travel_eV": {"in all three dimensions": 1.75}}, "path": {"about": "Structures and energies here are r²SCAN's as relaxed, before the final single points, and energies count from form A. A letter stands for all of a form's copies by symmetry, and a hop may be taken either way. Up to five of the lowest forms are listed, with those on the path. Other atoms than those named may lie well off their sites. A hop's end can differ from its form's energy, since with few k-points the copies do, and since nearly alike structures count as one form.", "forms": {"A": {"r2SCAN_energy_eV": 0.0, "is": "O between the sites. Nearest to the guest are 1 As at 1.75 Å and 1 Ga at 1.81 Å."}, "B": {"r2SCAN_energy_eV": 0.01, "is": "O between the sites. Nearest to the guest are 1 As at 1.75 Å and 1 Ga at 1.81 Å."}, "C": {"r2SCAN_energy_eV": 1.79, "is": "O between the sites. Nearest to the guest are 4 Ga at 2.04 to 2.08 Å."}}, "hops": [{"hop": 1, "between": ["A", "A"], "largest_moves": "O by 2.4 Å", "r2SCAN_energies_along_it_eV": [0.0, 0.01, 0.01, 0.26, 1.75, 0.37, 0.1, 0.1, 0.1], "is_the_highest": true}, {"hop": 2, "between": ["A", "A"], "largest_moves": "O by 1.4 Å", "r2SCAN_energies_along_it_eV": [0.02, 0.09, 1.05, 0.24, 0.01, 0.02]}], "a_sequence_of_hops_that_repeats": [1, 2], "at_the_highest_saddle": "Nearest to the guest are 1 Ga at 1.79 Å and 2 As at 2.15 to 2.17 Å."}, "r2SCAN_as_relaxed_by_sites_in_the_supercell_eV": {"64": 1.64, "216": 1.75, "64, for the larger cell's form and saddle": 1.64}, "structures": {"about": "The cells are the host's r²SCAN ones. The atoms are those within 4.5 Å of the guest, in Å from it, as r²SCAN relaxed them. The saddle needn't lie beside the lowest form.", "space_group": "F-43m (216)", "conventional_cell_ang": [[5.667, 0.0, 0.0], [0.0, 5.667, 0.0], [0.0, 0.0, 5.667]], "supercell_ang": [[0.0, 0.0, 17.001], [17.001, 0.0, 0.0], [0.0, 17.001, 0.0]], "lowest_form": ["O 0.00 0.00 0.00", "As 1.29 -1.10 0.44", "Ga -0.63 0.83 -1.48", "As -1.94 2.16 0.08", "Ga -0.33 -2.42 1.69", "Ga 2.60 0.55 1.67", "As -1.84 -0.83 -2.77", "As -1.76 -0.84 2.93", "Ga -3.18 0.59 1.51", "As 1.04 2.04 -2.75", "Ga 2.49 -2.29 -1.33", "As 1.04 1.97 2.93", "Ga -0.39 3.40 1.51", "As -1.77 -3.66 0.14", "Ga -3.19 -2.23 -1.28", "As 3.87 1.98 0.14", "Ga 2.45 3.41 -1.27", "Ga -0.37 0.57 4.37"], "highest_saddle": ["O 0.00 0.00 0.00", "Ga 0.00 -1.79 0.00", "As 1.51 0.19 -1.51", "As -1.53 0.19 1.53", "Ga 2.87 1.52 -0.03", "Ga 0.03 1.52 -2.87", "Ga -0.04 1.52 2.88", "Ga -2.88 1.52 0.04", "As 1.40 2.88 1.42", "As -1.42 2.88 -1.40", "As 1.48 -2.90 1.49", "As -1.49 -2.90 -1.48", "Ga 2.82 -1.32 2.84", "Ga -2.84 -1.32 -2.82", "Ga 2.85 -1.37 -2.85", "Ga -2.87 -1.36 2.87", "Ga -0.01 4.30 0.01", "As 4.24 0.08 1.41", "As -1.41 0.08 -4.24", "As -4.25 0.08 -1.39", "As 1.39 0.08 4.25"]}, "warnings_in_any_run_including_those_set_aside": {"cutoff_below_recommended": "The cutoff of 420 eV is below the recommended 500 eV.", "lost_moment": "An atom or the cell lost its initial magnetic moment.", "barrier_in_doubt": "The path is highest at an end point, so it has no barrier, to the accuracy of force_tolerance.", "neb_end_point": "The last end point has a residual force of 0.0745 eV/Å, so the barrier from this end point is underestimated."}, "run_times": ["a first look at one charge, with several r²SCAN relaxations side by side, in our DFT code (65 atoms): 1,008 s on 16 vCPUs (AMD EPYC).", "a stretch of the search, which is many r²SCAN relaxations and elastic bands, in our DFT code, 4 runs (65 atoms): 2,676 to 6,522 s each on 16 vCPUs (AMD EPYC).", "r²SCAN single point, in our DFT code, 2 runs (65 atoms): 64 to 76 s each on 16 vCPUs (AMD EPYC).", "a stretch of the search, which is many r²SCAN relaxations and elastic bands, in our DFT code, 2 runs (217 atoms): 510 to 6,512 s each on 32 vCPUs (AMD EPYC).", "r²SCAN single point, at the higher cutoff and on the finer mesh, in our DFT code, 2 runs (217 atoms): 602 to 682 s each on 16 vCPUs (AMD EPYC).", "relaxations in r²SCAN and then in HSE06, in our DFT code (65 atoms): 317 s on 16 vCPUs (AMD EPYC).", "elastic bands in r²SCAN and then in HSE06, with their ends' relaxations, in our DFT code (65 atoms): 2,179 s on 16 vCPUs (AMD EPYC).", "HSE06 single point, in our DFT code (65 atoms): 288 s on 16 vCPUs (AMD EPYC).", "r²SCAN single points that test a closed shell against spin-polarised states, in our DFT code (217 atoms): 723 s on 32 vCPUs (AMD EPYC).", "r²SCAN and HSE06 single points that test a closed shell against spin-polarised states, in our DFT code, 2 runs (65 atoms): 1,830 to 2,007 s each on 16 vCPUs (AMD EPYC)."]}